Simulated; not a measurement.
{"formula": "Ca2GeP2", "space_group": "Cmc2_1", "property": "band gap", "method": {"name": "HSE06, without phonons or spin–orbit coupling, but for the values that name the coupling", "program": "dft", "known_error": "In our tests on 27 semiconductors to which it gave under 1 eV, HSE06 missed the measured gap by 0.2 eV on average."}, "notes": ["HSE06's band edges were sought on its k-mesh, at points where the ground state's bands lie at or near their edges, and where its own levels pointed to a narrower gap. So a place that symmetry doesn't fix is usually taken from those bands, and is only rough.", "Coordinates of k are in the reciprocal axes of the conventional cell."], "values": {"band_gap_eV": 0.66, "gap_type": "indirect", "valence_top_at": "near k = (0.08, 1, 0)", "conduction_bottom_at": "near k = (0, 0, 0.4)", "least_direct_gap_eV": 1.05, "least_direct_gap_at": "near k = (0, 0.8, 0)", "band_gap_with_spin_orbit_eV": 0.66}, "structure": {"cell": {"a": 3.809, "b": 19.024, "c": 6.204}, "sites": [["Ca", "4a", 0, 0.0357, 0], ["Ca", "4a", 0, 0.1952, 0.2978], ["Ge", "4a", 0, 0.3883, 0.1929], ["P", "4a", 0, 0.1872, 0.7817], ["P", "4a", 0, 0.4192, 0.8246]], "relaxed_in": "r²SCAN", "starting_structure": "a calculated one from the Alexandria database"}, "ground_state": {"method": "r²SCAN", "program": "dft", "energy_above_hull_meV_per_atom": 89, "band_gap_eV": 0.4, "magnetic_order": "none"}, "notes_on_the_results": {"notes": ["Spin–orbit coupling doesn't change the gap in r²SCAN on this structure, and so is taken not to change HSE06's.", "The remaining notes are on the crystal's structure and ground state.", "Another structure of this formula, one built by analogy with a form of Ba₂GeP₂, in space group P2_1/c, lies 30 meV per atom below the crystal."]}, "run_times": {"this_property": ["HSE06 single point with band energies (10 atoms, 100 k-points, bands at 7 k-points): 42 s on 16 vCPUs (AMD EPYC).", "r²SCAN+SOC single point with band energies (10 atoms, 60 k-points, with a search for the band edges over many further k-points): 25 s on 16 vCPUs (AMD EPYC).", "Together these used 18 vCPU-minutes.", "Of these, the runs added for a study of the band edges with spin–orbit coupling (methods run: r²SCAN+SOC) used 6.7 vCPU-minutes.", "A calculation may also rest on runs that weren't added for it."]}}